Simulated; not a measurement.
{"formula": "LuAu3Al7", "space_group": "R-3c", "property": "plasma frequency and Fermi velocity", "method": {"name": "r²SCAN", "program": "The DFT code and BoltzTraP2 26.3.1", "known_error": "In our tests on 28 metals, its plasma frequencies missed the measured ones by 13% in the median and were mostly too high, most of all in the magnets Fe and FeSn, at 1.7 and 2.6 times the measured."}, "notes": ["BoltzTraP2 interpolated the bands from 65 irreducible k-points. The sums over the Fermi surface are at 300 K, without spin–orbit coupling. The plasma frequency is Drude's, unscreened. All electrons are taken to have one mean free path λ, which isn't calculated. Correlations that make electrons heavier are left out."], "structure": {"cell": {"a": 8.016, "c": 20.891}, "sites": [["Lu", "6b", 0, 0, 0], ["Au", "18e", 0.3263, 0, 0.25], ["Al", "6a", 0, 0, 0.25], ["Al", "36f", 0.01, 0.2054, 0.1372]], "relaxed_in": "r²SCAN", "starting_structure": "a measured one from the Crystallography Open Database"}, "values": {"plasma_frequency_eV": 3.52, "rms_fermi_velocity_1e5_m_per_s": 6.8, "resistivity_times_mean_free_path_1e-16_ohm_m2": 28.6, "lowest_plasma_frequency_eV": 2.15, "highest_plasma_frequency_eV": 4.03, "resistivity_times_mean_free_path_along_best_axis_1e-16_ohm_m2": 22.5, "resistivity_times_mean_free_path_along_worst_axis_1e-16_ohm_m2": 62.3}, "ground_state": {"method": "r²SCAN", "program": "dft", "energy_above_hull_meV_per_atom": 6, "magnetic_order": "none"}, "notes_on_the_results": {"notes": ["The plasma frequency is 4.03 eV in the ab plane and 2.15 along c, with a root mean square of 3.52. On their own k-mesh, these sums have 0.18 states per eV and atom at the Fermi level.", "The resistivity times λ is 22.5 × 10⁻¹⁶ Ω m² in the ab plane and 62.3 along c, with a harmonic mean of 28.6."]}, "run_times": {"this_property": ["r²SCAN single point with band energies, 3 runs (22 atoms, 5×5×5 k-mesh): from 9 s (bands at 32 k-points) to 36 s (bands at 320 k-points) on 16 vCPUs (AMD EPYC), summing to 60 s.", "BoltzTraP2, band interpolation and Boltzmann transport, 2 runs (22 atoms, 5 bands): 3 s (32 irreducible k-points) and 4 s (65 irreducible k-points) on 4 vCPUs (Intel Xeon).", "Together these used 16 vCPU-minutes."]}}